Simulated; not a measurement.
{"formula": "HfMn6Ge6", "space_group": "P6/mmm", "property": "orbital make-up of the electronic states", "method": {"name": "r²SCAN, with Löwdin's projections of the states", "program": "our DFT code", "known_error": "In our tests on 61 crystals, our DFT code and VASP agreed within 0.05 eV on a centre and 1 point on a share nine times in ten, but another choice of orbitals often changes a share by 10 to 60% of itself, and typically moves a centre by 0.1 eV, or by 0.3 for an early metal's d and 0.7 for a metal's p."}, "notes": ["Our DFT code projects the states on free atoms' orbitals, made orthogonal by Löwdin's method, and our own script averages over energy, so counts and shares are approximate.", "A shell's centre is the mean energy of the middle 80% of its filled states, over all its element's atoms, and its marks are the means around their 10% and 90% points. Its count includes its share of the bonds, so a formally empty shell has one too.", "Energies are from the Fermi level, and states are counted down to −12 eV, or −17 for Hf 5d, Ge 4s and Ge 4p. A shell may have gaps between its marks, so its centre is a mean and needn't be a level. Weight in a distant band can pull a mark far out, and the centre too.", "Densities of states are of both spins, and are converged to about 5%, except beside narrow peaks and in dips. Those at the Fermi level are averaged over about 0.1 eV, so beside a steep edge they take in its tail.", "The rest of the states lies in shells that aren't named, such as most elements' outer s, or in no orbital, as between the atoms. Most metals' empty p shells aren't projected on, so their neighbours' counts and shares take in part of that weight.", "These states are calculated without spin–orbit coupling, which would split Hf 5d.", "The remaining notes are on the crystal's structure and ground state.", "r²SCAN can give a metal moments that are too large, or that the real one lacks, and can choose the wrong order."], "values": {"filled_shells": {"Hf 5d": {"electrons_per_atom": 3.2, "centre_eV": -3.01, "lower_mark_eV": -8.2, "upper_mark_eV": -0.7}, "Mn 3d": {"electrons_per_atom": 5.9, "centre_eV": -2.29, "lower_mark_eV": -4.6, "upper_mark_eV": -0.9}, "Ge 4s": {"electrons_per_atom": 1.4, "centre_eV": -9.25, "lower_mark_eV": -11.8, "upper_mark_eV": -4.3}, "Ge 4p": {"electrons_per_atom": 2.9, "centre_eV": -3.93, "lower_mark_eV": -8.0, "upper_mark_eV": -1.4}}, "states_at_the_fermi_level_per_eV_per_atom": 0.25, "mean_states_per_eV_per_atom_in_ranges_from_the_fermi_level": {"−1.5 to 0 eV": 0.78, "−0.3 to 0 eV": 0.23, "0 to 0.3 eV": 0.37, "0 to 1.5 eV": 0.53}, "shares_at_the_fermi_level_percent": {"Mn 3d": 62, "Ge 4p": 20, "Hf 5d": 11, "Ge 4s": 3, "the rest": 5}, "states_at_the_fermi_level_per_eV_per_atom_of_its_element": {"Hf 5d": 0.35, "Mn 3d": 0.33, "Ge 4s": 0.016, "Ge 4p": 0.11}}, "structure": {"cell": {"a": 5.092, "c": 8.13}, "sites": [["Hf", "1a", 0, 0, 0], ["Mn", "6i", 0.5, 0, 0.2492], ["Ge", "2c", "1/3", "2/3", 0], ["Ge", "2d", "1/3", "2/3", 0.5], ["Ge", "2e", 0, 0, 0.3387]], "relaxed_in": "r²SCAN", "starting_structure": "a calculated one from the Materials Project"}, "ground_state": {"method": "r²SCAN", "program": "our DFT code", "energy_above_hull_meV_per_atom": 6, "magnetic_order": "antiferromagnetic"}, "notes_on_the_results": {"notes": ["Within 1.5 eV of the Fermi level the density of states, per eV and atom and averaged over about 0.1 eV, is highest (1.55) at the lower end of that range. Within 1.5 eV of the Fermi level it is lowest (0.22) at −0.10 eV."]}, "run_times": {"this_property": ["Our DFT code, r²SCAN single point with density of states (26 atoms, 192 k-points, 900-point k-mesh for the density of states, spin-polarised): 75 s on 16 vCPUs (AMD EPYC)."]}}